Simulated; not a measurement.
{"formula": "Na3Sr2TaO6", "space_group": "C2/m", "property": "electric field gradients and quadrupole couplings", "method": {"name": "r²SCAN", "program": "dft", "known_error": "In our tests on 74 crystals, 83 quadrupole couplings of various elements lay typically 10% from the measured ones, and within 25% four times in five, though small ones can be far off."}, "notes": ["The gradients are for atoms at rest. Vzz is the tensor's principal value of largest size. A coupling is the size of eQVzz/h, for the isotope's tabulated quadrupole moment Q (Stone, IAEA, INDC(NDS)-0833, 2021). A site's number counts its element's sites in the structure's order.", "Spin–orbit coupling is left out, which can move the gradients at and beside Ta. In our tests it moved some heavy elements' by next to nothing, and Bi's in Bi₂Se₃ by over half.", "The remaining notes are on the crystal's structure and ground state.", "In a wide-gap oxide of Ti, V, Nb, Ta, Mo or W, the gap in r²SCAN is typically 0 to 15% below the measured edge of absorption, by our tests."], "caution": "Some of these results are doubtful; see the notes after them.", "structure": {"cell": {"a": 5.977, "b": 10.498, "c": 5.799, "beta": 109.74}, "sites": [["Na", "2a", 0, 0, 0], ["Na", "4g", 0, 0.3533, 0], ["Sr", "4h", 0, 0.1683, 0.5], ["Ta", "2d", 0, 0.5, 0.5], ["O", "4i", 0.2863, 0, 0.7046], ["O", "8j", 0.2064, 0.3629, 0.7151]], "relaxed_in": "r²SCAN", "starting_structure": "a calculated one, made by putting other elements into a structure from the Materials Project or the Crystallography Open Database and relaxing it with the learned potential PET-OMat"}, "values": {"sites": {"Na1": {"Vzz_1e21_V_per_m2": 1.84, "asymmetry": 0.94, "Vzz_axis": "at 86° to its shortest bond (to O)", "isotope": "23Na", "quadrupole_coupling_size_MHz": 4.64, "highest_NQR_line_MHz": 2.64}, "Na2": {"Vzz_1e21_V_per_m2": -1.49, "asymmetry": 0.06, "Vzz_axis": "towards a neighbouring O", "isotope": "23Na", "quadrupole_coupling_size_MHz": 3.76, "highest_NQR_line_MHz": 1.88}, "Sr": {"Vzz_1e21_V_per_m2": 8.29, "asymmetry": 0.33, "isotope": "87Sr", "quadrupole_coupling_size_MHz": 61.1, "highest_NQR_line_MHz": 10.1}, "Ta": {"Vzz_1e21_V_per_m2": -3.54, "asymmetry": 0.22, "isotope": "181Ta", "quadrupole_coupling_size_MHz": 272, "highest_NQR_line_MHz": 57.9}, "O1": {"Vzz_1e21_V_per_m2": 1.49, "asymmetry": 0.58, "isotope": "17O", "quadrupole_coupling_size_MHz": 0.923, "highest_NQR_line_MHz": 0.262}, "O2": {"Vzz_1e21_V_per_m2": 1.83, "asymmetry": 0.24, "isotope": "17O", "quadrupole_coupling_size_MHz": 1.13, "highest_NQR_line_MHz": 0.335}}}, "ground_state": {"method": "r²SCAN", "program": "dft", "energy_above_hull_meV_per_atom": 22, "magnetic_order": "none"}, "notes_on_the_results": {"notes": ["Where the asymmetry is near 1, Vzz's sign and axis say little."]}, "run_times": {"this_property": ["r²SCAN single point with electric field gradients (12 atoms, 240 k-points): 14 s on 4 vCPUs (AMD EPYC)."]}}